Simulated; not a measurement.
{"fragment": "RhCl3", "formula": "RhCl3", "covered_by": "Al*, 16 in the cell, or 15.8 a nm²", "face": "RhAl(110)", "about": "Part of a network of reactions for the thermal atomic layer deposition of RhAl on itself. The slab was cut from the crystal at rev-vdW-DF2's lattice (a = 2.990 Å), and is 6.4 Å thick, with its lowest 50% of atoms held and Al and Rh outermost. In rev-vdW-DF2 it had the lowest surface energy of 8 endings of 5 low-index faces that aren't polar, each in its smallest cell, at chemical potentials midway between those of the film's equilibria with its two neighbouring solids. In rev-vdW-DF2's tests of this slab with Cl, CO and an adatom, a finer k-mesh than the energies' moved an energy of adsorption by up to 0.04 eV (2.3%), a wider cell (where the site was the same) by 0.009 eV (0.5%), and more held layers by 0.06 eV (3.7%), where the percentages are of those energies' mean size.", "method": "Plane-wave PAW DFT in our DFT code. rev-vdW-DF2 made the structures and vibrations, from starts that learned potentials proposed, and r²SCAN+rVV10, optB88-vdW and RPBE are single points on those structures. optB88-vdW is close kin to rev-vdW-DF2, so their agreement shows little. RPBE has no dispersion, so it binds large fragments too weakly, to the slab and to each other. A star marks what is adsorbed. Energies are electronic, with no zero-point energy unless they say so. PET-MAD ran with D3 dispersion. The slab is Al32Rh32, with its lowest 32 atoms held, in a cell of 1.01 nm² by 27.5 Å, with a dipole correction. Its k-mesh is 2×2 shifted for structures and 3×3 for energies, which are extrapolated from a Gaussian smearing of 0.2 eV. Each energy had a search for lower electronic states. rev-vdW-DF2's also tested for a magnet, and the other methods have spin only where it found one. In a bond or a structure the slab's atoms are marked (s) and the layer's (l), and z is from the slab's highest atom under the layer alone. Atoms count as bonded within 1.22 times the sum of their covalent radii plus 0.1 Å, and hollows of different stacking aren't told apart. The layer serves as the surface. Its atoms stay near their places in the lowest arrangement found in which all touch the slab, and none of the slab's moves by over about 1.8 Å. Each energy is taken against that layer alone. Whatever the equation names is added to the whole layer. Whether such a layer would form, or last at a process's temperature, isn't tested here.", "the_layer_alone_in_rev-vdW-DF2": {"copies_by_their_bonds": {"Al to 1 Al and 1 Rh": 4, "Al to 1 Al and 2 Rh": 4, "Al to 2 Al and 1 Rh": 4, "Al to 2 Al": 2, "Al to 2 Al and 2 Rh": 2}, "contacts_of_bonding_length_between_copies": {"Al–Al": 48}}, "known_errors": ["Against 9 binding energies of H, O and small molecules on Ru, Rh and Ir, derived from measurements, the mean absolute error was 0.33 eV (29% of the mean size) in rev-vdW-DF2, 0.49 (43%) in r²SCAN+rVV10, 0.33 (29%) in optB88-vdW and 0.29 (25%) in RPBE. In rev-vdW-DF2, all of them were too strong. RPBE's error is mostly that of NH₃ and two alkanes, which it binds too weakly or not at all. In rev-vdW-DF2, 7 differences between them of over 0.2 eV (0.61 on average) were 25% off, and 100% had the right sign. So rev-vdW-DF2 missed our pass mark (0.2 eV and 25%, with differences under 50% off and 85% right in sign). Trends between faces are barely tested. No measured case had a halogen, a precursor or a large ligand, or was on Mo or a compound.", "In all 26 whole reactions that were checked against tabulated enthalpies (of metal halides, carbonyls and RuO₄), all four methods put the way from the gaseous precursor to the film too far uphill, by a mean 1.6 to 1.9 eV a molecule (47% to 57% of the mean size). Their spread doesn't show this error, and how it's shared among the steps is unknown.", "That check is of clean faces. Among spectators only two values were checked, water's binding among O on Ru and CO's barrier to burning among O on Rh (with 0.44 of a layer, against the measured 0.5), and the mean absolute error was 0.18 eV (20% of the mean size) in rev-vdW-DF2, 0.33 (37%) in r²SCAN+rVV10, 0.18 (21%) in optB88-vdW and 0.27 (30%) in RPBE. These are too few for a pass.", "A lower arrangement may exist. A fragment that is no step's reactant has seldom had such a start.", "Of 161 random states and tops on covered faces, a search twice as long from another seed found one lower by over 0.1 eV for 29 (18%), by 1.12 eV at most, and only a higher one for 25. It found one for 1 of the 2 that had none.", "In 14 random cases with no spin in the narrower cells, VASP's r²SCAN+rVV10 gave the saddles' heights over their two ends within 0.008 eV of this program's on average (1.0% of their mean size), and 0.04 eV at worst."], "search": "The learned potential PET-MAD relaxed 112 starts, and then 64 changes to the lowest. The starts brought the free molecule down onto the layer, so a lower form may lie behind a barrier. Another learned potential relaxed the lowest again, with more starts. DFT relaxed 4 of the proposed structures.", "outcome": "No minimum was found in which it and the layer both stay whole. In rev-vdW-DF2 the lowest of the starts that broke gave Rh* + 3 Cl*.", "run_times": ["a search for a fragment's layers with the learned potential PET-MAD (84 atoms): 952 s on 16 vCPUs (AMD EPYC).", "anneals by molecular dynamics, and relaxations with a learned potential, and not DFT (80 atoms): 127 s on one shared H100.", "relaxations with a learned potential, and not DFT, 2 runs (80 to 84 atoms): 1 to 12 s each on one shared H100.", "rev-vdW-DF2 relaxation of a slab in our DFT code, 6 runs (80 to 84 atoms): 39 to 989 s each on 16 vCPUs (AMD EPYC, Intel Xeon).", "rev-vdW-DF2 single point on a slab in our DFT code, with a search for lower electronic states, 3 runs (80 atoms): 32 to 377 s each on 16 vCPUs (AMD EPYC, Intel Xeon).", "a search for a fragment's poses with the learned potential PET-MAD (84 atoms): 1,160 s on 16 vCPUs (Intel Xeon).", "r²SCAN+rVV10 single point on a slab in our DFT code, with a search for lower electronic states (80 atoms): 458 s on 16 vCPUs (Intel Xeon).", "optB88-vdW single point on a slab in our DFT code, with a search for lower electronic states (80 atoms): 44 s on 16 vCPUs (AMD EPYC).", "RPBE single point on a slab in our DFT code, with a search for lower electronic states (80 atoms): 55 s on 16 vCPUs (Intel Xeon)."]}